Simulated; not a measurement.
{"formula": "SrAgAuZn2", "space_group": "Imm2", "property": "Mössbauer parameters", "of": {"nucleus": "197Au"}, "method": {"name": "r²SCAN", "program": "dft", "known_error": "Those of linear gold(I) were 11 to 38% too small, and those of square-planar gold(III) up to 1.9 mm/s off, most of all where the measured one is near zero."}, "notes": ["Spin–orbit coupling is left out, which can move the gradients at and beside Au. In our tests it moved some heavy elements' by next to nothing, and Bi's in Bi₂Se₃ by over half.", "The line was fitted to shifts from −1.47 to +2.45 mm/s, so one outside that range may be further off."], "structure": {"cell": {"a": 4.278, "b": 4.381, "c": 11.424}, "sites": [["Sr", "2a", 0, 0, 0], ["Ag", "2b", 0, 0.5, 0.2468], ["Au", "2a", 0, 0, 0.3973], ["Zn", "2a", 0, 0, 0.6217], ["Zn", "2b", 0, 0.5, 0.7513]], "relaxed_in": "r²SCAN", "starting_structure": "a calculated one from the Alexandria database"}, "values": {"sites": {"Au": {"isomer_shift_mm_per_s": null, "quadrupole_splitting_mm_per_s": -1.74, "Vzz_1e21_V_per_m2": -16.2, "asymmetry": 0.27, "Vzz_axis": "along c (towards a neighbouring Zn)"}}}, "ground_state": {"method": "r²SCAN", "program": "dft", "energy_above_hull_meV_per_atom": 48, "magnetic_order": "none"}, "notes_on_the_results": {"notes": ["The parameters are for atoms at rest. Velocities are for the γ ray of 77.3 keV. The splitting has the sign of eQVzz, for the ground level's tabulated quadrupole moment Q of +547 mb (Stone, IAEA, INDC(NDS)-0833, 2021).", "At Au the isomer shift comes out as +5.30 mm/s.", "By Löwdin's projections in the DFT code, Au's d orbitals hold 9.75 electrons, and dxy + dx²−y² − (dxz + dyz)/2 − dz² is 0.00, with z along the axis of Vzz. These counts move charge from anions to cations, so they compare only between sites with like neighbours, and to about 0.03 electron. A positive imbalance makes Vzz more positive, but uneven p orbitals, which aren't counted, often outweigh it.", "The isomer shift is against a source in Pt, from the density at the nucleus by a straight line that is fitted to the measured shifts of 12 sites. It misses those by nearly a fifth of their range, so the shift isn't given as a value."]}, "run_times": {"this_property": ["r²SCAN single point with electric field gradients (5 atoms, 3,840 k-points): 40 s on 4 vCPUs (Intel Xeon).", "r²SCAN single point with electric field gradients on a coarser k-mesh as a check (5 atoms, 1,920 k-points): 49 s on 4 vCPUs (Intel Xeon).", "r²SCAN single point (5 atoms, 864 k-points): 35 s on 4 vCPUs (AMD EPYC).", "Together these used 8.3 vCPU-minutes."]}}